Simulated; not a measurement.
{"formula": "K3PdH3", "space_group": "P4_2/mnm", "property": "band gap under pressure", "method": {"name": "r²SCAN, from cells of slightly less and more volume with the shape and atoms relaxed, at 0 K", "program": "dft", "known_error": "In our tests of r²SCAN on nine mostly stiff crystals without moments, the gap's dE/d ln V was on average 1.0 eV from the measured one and its dE/dP 7 meV per GPa, though a soft crystal's error per GPa can be many times that."}, "notes": ["The remaining notes are on the crystal's structure and ground state.", "The gap in r²SCAN is typically 20 to 30% too narrow, by our tests."], "caution": "Some of these results are doubtful; see the notes after them.", "values": {"gap_slope_with_pressure_meV_per_GPa": 4.7, "gap_slope_with_log_volume_eV": -0.08, "least_direct_gap_slope_with_log_volume_eV": null, "hydrostatic_bulk_modulus_GPa": 16.6}, "structure": {"cell": {"a": 10.744, "c": 10.26}, "sites": [["K", "4f", 0.2063, 0.2063, 0], ["K", "4g", 0.2045, 0.7955, 0], ["K", "16k", -0.0042, 0.2502, 0.2899], ["Pd", "2a", 0, 0, 0], ["Pd", "2b", 0, 0, 0.5], ["Pd", "4c", 0, 0.5, 0], ["H", "4e", 0, 0, 0.1636], ["H", "4f", 0.3897, 0.3897, 0], ["H", "8i", -0.0005, 0.3451, 0], ["H", "8j", 0.245, 0.245, 0.2553]], "relaxed_in": "r²SCAN", "starting_structure": "a measured one, of the deuterated compound, from the Crystallography Open Database"}, "ground_state": {"method": "r²SCAN", "program": "dft", "energy_above_hull_meV_per_atom": 12, "band_gap_eV": 2.06, "magnetic_order": "none"}, "notes_on_the_results": {"notes": ["With 2% less and more volume (steps of 0.02 in ln V), and the shape and atoms relaxed, the pressure changes by +0.35 and −0.32 GPa, which is a bulk modulus of 16.6 GPa. Each 1% of volume changes a by 0.31% and c by 0.39%.", "The r²SCAN gap changes by −2 meV when squeezed and by −5 meV when stretched, so dE/d ln V is −0.08 eV and dE/dP is 4.7 meV per GPa. The two sides differ, so that slope is rough.", "The least direct gap changes by +9 meV when squeezed and by −18 meV when stretched. Those make no single slope. The squeezed side alone gives a dE/d ln V of −0.45 eV and the stretched side −0.91, and neither counts as a result.", "A small strain leads to a lower energy, so the structure may be unstable, and these results are for it with its symmetry kept.", "A slope of under 1 eV in the volume is within the method's error, so even its sign is unsure."]}, "run_times": {"this_property": ["r²SCAN relaxation in a fixed cell, 5 runs (56 atoms, 36 k-points): from 37 s to 73 s (both of those: 3 steps) on 16 vCPUs, summing to 4.3 min.", "r²SCAN single point with band energies, 3 runs (56 atoms, 3×3×3 k-mesh, bands at 41 k-points): 31 s to 2.8 min each on 16 vCPUs, summing to 4.7 min.", "Together these used 2.4 vCPU-hours."]}}